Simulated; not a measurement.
{"material": "amorphous B₀.₆Sc₀.₄O₁.₅ on 4H-SiC", "family": "amorphous insulators on GaN and silicon carbide", "design": {"channel": "4H-SiC", "host": "B", "guest": "Sc", "share": 0.4, "nitrogen": 0}, "what": "one cell of amorphous B₀.₆Sc₀.₄O₁.₅", "formula": "Sc19B29O72", "method": "Quenched from the melt with the learned potential PET-MAD, which also gave the vibrations, and relaxed with its cell in r²SCAN (our DFT code). The gap with vibrations is from one snapshot, so its difference from the gap at rest is noisy. A gap is at Γ. It passes over one filled level for every 20 anions, and up to as many empty ones that are spread over fewer than ten atoms. The optical permittivity is from r²SCAN in VASP.", "check_against_measurements": {"summary": "Barriers for holes were compared with 18 photoemission values from three groups, mostly of simple oxides on GaN. A change of insulator within one group's values was 0.63 eV off, against 1.03 eV for predicting no change, but among the metal oxides alone it was hardly better than predicting no change. Barriers for electrons failed the same check (1.6 eV off, no better than no change), and oxynitrides, the interface's own dipole and the other properties are unchecked.", "properties": {"barrier for holes": {"bar": "missed, with an error in a change of 0.63 eV, where 0.5 was allowed and predicting no change gives 1.03", "least_change_taken_as_resolved": "0.65 eV"}}, "failed": {"barrier for electrons": "an error in a change of 1.63 eV, against a bar of 0.50 and 1.60 for predicting no change"}}, "known_limit": "Against 12 measured cases on GaN and SiC, ten of this method's conduction edges were within about 0.8 eV, as often high as low. MgO's was about 3 eV too low, and that of an oxide of Al and Ti 1.5 eV too high. So a change in the barrier for electrons between insulators was no better than predicting none.", "caveats": ["By our own rule, a cell is partly crystallised if its cations' strongest Bragg peak is over half a perfect crystal's. Glassy ones have 0.15 to 0.4 of it, and some lie between.", "The hybrid's gaps of these glasses can miss those of real films by about 2 eV either way. Silica's is 9.9 eV against a measured 8.9 (Afanas'ev and Stesmans, 2000), and MgO's barriers on GaN are 2.3 eV for holes and 0.1 for electrons, against a measured 1.2 and 2.8 (Supardan and colleagues, 2019)."], "quench_ps": 14.7, "partly_crystallised": false, "density_g_cm3": 2.476, "optical_permittivity_zz": 2.797, "gap_ev": {"r2scan": 4.669, "hse06": 6.014, "dielectric_dependent_pbe0": 7.95, "dielectric_dependent_pbe0_with_vibrations": 8.005}, "cations": {"B": {"anions_around": 2.897, "median_bond_angstrom": 1.372}, "Sc": {"anions_around": 6.105, "median_bond_angstrom": 2.127}}, "largest_force_left_ev_angstrom": 0.034, "structure_from_learned_potential": {"lattice_angstrom": [[11.66, 0.0, 0.0], [0.0, 11.66, 0.0], [0.0, 0.0, 11.66]], "sites_fractional": [["O", 0.8851, 0.4835, 0.0128], ["O", 0.8822, 0.6929, 0.4024], ["O", 0.6356, 0.0102, 0.9698], ["O", 0.7486, 0.1824, 0.8411], ["B", 0.0136, 0.7436, 0.1185], ["O", 0.2819, 0.7075, 0.2896], ["B", 0.2989, 0.6253, 0.6164], ["O", 0.0001, 0.6328, 0.0857], ["B", 0.7717, 0.3269, 0.2181], ["O", 0.4808, 0.8568, 0.2514], ["O", 0.2589, 0.7037, 0.5539], ["O", 0.2633, 0.9463, 0.1803], ["Sc", 0.3648, 0.4212, 0.7966], ["O", 0.8733, 0.0014, 0.4679], ["B", 0.4456, 0.5521, 0.006], ["O", 0.6952, 0.3203, 0.6639], ["B", 0.1397, 0.4165, 0.9075], ["B", 0.5972, 0.429, 0.9484], ["B", 0.4936, 0.9602, 0.6968], ["B", 0.6295, 0.9569, 0.547], ["Sc", 0.7049, 0.1938, 0.0108], ["O", 0.4482, 0.2802, 0.3324], ["Sc", 0.435, 0.3083, 0.5147], ["B", 0.8822, 0.6977, 0.5231], ["O", 0.2795, 0.7776, 0.8189], ["B", 0.4715, 0.7582, 0.9752], ["Sc", 0.3196, 0.108, 0.2191], ["O", 0.3472, 0.2623, 0.9523], ["B", 0.7522, 0.659, 0.1254], ["O", 0.5938, 0.5515, 0.6004], ["O", 0.6636, 0.022, 0.4524], ["B", 0.254, 0.2796, 0.0227], ["O", 0.6936, 0.8748, 0.5911], ["O", 0.8471, 0.3948, 0.2856], ["O", 0.4226, 0.1088, 0.0736], ["O", 0.9896, 0.8338, 0.0368], ["Sc", 0.7403, 0.4964, 0.6653], ["B", 0.1025, 0.4691, 0.3129], ["O", 0.5392, 0.025, 0.7879], ["O", 0.7094, 0.3908, 0.9749], ["O", 0.186, 0.5424, 0.3478], ["O", 0.0093, 0.4478, 0.3884], ["Sc", 0.0257, 0.0889, 0.3953], ["B", 0.952, 0.1029, 0.9803], ["O", 0.9492, 0.9911, 0.262], ["O", 0.8207, 0.2528, 0.1413], ["O", 0.6961, 0.8924, 0.8256], ["O", 0.7989, 0.5022, 0.8259], ["O", 0.6575, 0.3412, 0.2421], ["O", 0.7469, 0.7136, 0.0314], ["O", 0.3621, 0.5181, 0.9395], ["B", 0.3912, 0.8007, 0.7995], ["Sc", 0.9485, 0.8526, 0.3824], ["O", 0.0905, 0.7695, 0.8672], ["O", 0.9034, 0.8493, 0.8572], ["O", 0.4705, 0.0488, 0.2991], ["O", 0.9875, 0.2502, 0.3268], ["O", 0.0894, 0.157, 0.5454], ["O", 0.9496, 0.1455, 0.8721], ["Sc", 0.0912, 0.9611, 0.1663], ["Sc", 0.806, 0.0619, 0.1953], ["B", 0.4417, 0.9349, 0.3292], ["Sc", 0.5576, 0.9751, 0.1319], ["O", 0.7655, 0.4023, 0.5014], ["Sc", 0.7897, 0.5407, 0.3874], ["O", 0.7243, 0.9168, 0.1558], ["B", 0.2026, 0.7684, 0.9085], ["O", 0.3416, 0.549, 0.6781], ["O", 0.0742, 0.5093, 0.94], ["O", 0.5244, 0.9923, 0.5891], ["O", 0.146, 0.1116, 0.2669], ["O", 0.5425, 0.2183, 0.9483], ["O", 0.4572, 0.4693, 0.4682], ["O", 0.4646, 0.8611, 0.0268], ["Sc", 0.5039, 0.4409, 0.2916], ["O", 0.4785, 0.7473, 0.8586], ["B", 0.2805, 0.5877, 0.2908], ["B", 0.8024, 0.4611, 0.9316], ["B", 0.5575, 0.5307, 0.4939], ["Sc", 0.3423, 0.7959, 0.1475], ["O", 0.0992, 0.4132, 0.2119], ["O", 0.4399, 0.2918, 0.6883], ["O", 0.1011, 0.9159, 0.4171], ["B", 0.9963, 0.8151, 0.9147], ["Sc", 0.0824, 0.2499, 0.1683], ["O", 0.1964, 0.4058, 0.8102], ["B", 0.6219, 0.9749, 0.859], ["O", 0.3681, 0.9153, 0.4157], ["B", 0.1748, 0.2218, 0.5345], ["O", 0.044, 0.1032, 0.054], ["O", 0.6162, 0.5539, 0.3925], ["O", 0.7576, 0.6052, 0.2178], ["B", 0.7764, 0.0536, 0.43], ["Sc", 0.5815, 0.25, 0.7729], ["O", 0.924, 0.7951, 0.5703], ["B", 0.6927, 0.3225, 0.5457], ["O", 0.3662, 0.5264, 0.2434], ["O", 0.8521, 0.0584, 0.7143], ["Sc", 0.5953, 0.1839, 0.325], ["O", 0.0397, 0.7867, 0.2223], ["O", 0.2554, 0.245, 0.1331], ["Sc", 0.7763, 0.8853, 0.9882], ["O", 0.1509, 0.3285, 0.9922], ["B", 0.9881, 0.5415, 0.0112], ["O", 0.7781, 0.1408, 0.3522], ["O", 0.6416, 0.1254, 0.1641], ["O", 0.6092, 0.262, 0.4889], ["B", 0.4385, 0.1917, 0.9946], ["O", 0.5528, 0.4148, 0.8423], ["B", 0.9497, 0.3592, 0.3345], ["B", 0.8481, 0.1291, 0.8044], ["O", 0.2617, 0.2816, 0.5152], ["O", 0.4158, 0.8761, 0.7128], ["O", 0.5407, 0.4838, 0.0369], ["Sc", 0.8295, 0.8938, 0.6914], ["O", 0.8355, 0.6035, 0.5713], ["O", 0.4565, 0.6655, 0.0485], ["O", 0.2284, 0.7689, 0.0199], ["O", 0.849, 0.0563, 0.0212], ["Sc", 0.2381, 0.8148, 0.4228]]}, "structure_after_r2scan": {"lattice_angstrom": [[11.74, 0.201, 0.01], [0.201, 11.349, -0.07], [0.01, -0.07, 11.681]], "sites_fractional": [["O", 0.8787, 0.4821, 0.0063], ["O", 0.8689, 0.6941, 0.3957], ["O", 0.6449, 0.0057, 0.9733], ["O", 0.7541, 0.1834, 0.8461], ["B", 0.0128, 0.7356, 0.1147], ["O", 0.2901, 0.7013, 0.2799], ["B", 0.2927, 0.6299, 0.6073], ["O", 0.005, 0.6227, 0.0778], ["B", 0.7678, 0.3281, 0.2213], ["O", 0.4994, 0.8385, 0.2455], ["O", 0.2635, 0.7093, 0.5381], ["O", 0.2799, 0.9353, 0.2376], ["Sc", 0.3583, 0.4177, 0.7894], ["O", 0.8806, 0.9948, 0.4645], ["B", 0.4277, 0.5449, 0.0021], ["O", 0.692, 0.3142, 0.6611], ["B", 0.1375, 0.4002, 0.8995], ["B", 0.589, 0.4292, 0.9471], ["B", 0.505, 0.9832, 0.6954], ["B", 0.6319, 0.9749, 0.5481], ["Sc", 0.7087, 0.1926, 0.0156], ["O", 0.4391, 0.2562, 0.3298], ["Sc", 0.432, 0.2892, 0.5194], ["B", 0.8645, 0.7004, 0.5158], ["O", 0.2909, 0.8637, 0.8441], ["B", 0.4635, 0.7586, 0.9664], ["Sc", 0.3375, 0.1227, 0.2392], ["O", 0.3503, 0.2474, 0.9535], ["B", 0.7273, 0.656, 0.1239], ["O", 0.5695, 0.5403, 0.6039], ["O", 0.6721, 0.0283, 0.45], ["B", 0.2584, 0.2715, 0.0231], ["O", 0.6877, 0.887, 0.5974], ["O", 0.8396, 0.3994, 0.2888], ["O", 0.4336, 0.1054, 0.0866], ["O", 0.9796, 0.8257, 0.0347], ["Sc", 0.7233, 0.5001, 0.665], ["B", 0.0967, 0.4732, 0.3055], ["O", 0.5549, 0.037, 0.791], ["O", 0.7024, 0.3958, 0.9752], ["O", 0.1807, 0.5455, 0.339], ["O", 0.0071, 0.4525, 0.3823], ["Sc", 0.0312, 0.0894, 0.3929], ["B", 0.9581, 0.0974, 0.9831], ["O", 0.9652, 0.9859, 0.2609], ["O", 0.8192, 0.2545, 0.1421], ["O", 0.6993, 0.8826, 0.8262], ["O", 0.7865, 0.5046, 0.8231], ["O", 0.6535, 0.3394, 0.2461], ["O", 0.727, 0.7037, 0.026], ["O", 0.3448, 0.506, 0.9395], ["B", 0.3954, 0.8377, 0.8015], ["Sc", 0.964, 0.8436, 0.3811], ["O", 0.1059, 0.8151, 0.8702], ["O", 0.905, 0.8284, 0.8514], ["O", 0.4903, 0.0331, 0.3017], ["O", 0.987, 0.2519, 0.3188], ["O", 0.0747, 0.1692, 0.5474], ["O", 0.9549, 0.1424, 0.8757], ["Sc", 0.1147, 0.9533, 0.17], ["Sc", 0.8207, 0.0544, 0.1934], ["B", 0.4677, 0.9163, 0.3324], ["Sc", 0.5714, 0.9664, 0.1342], ["O", 0.7579, 0.4057, 0.5028], ["Sc", 0.7646, 0.5472, 0.387], ["O", 0.7406, 0.9058, 0.1562], ["B", 0.207, 0.8422, 0.9222], ["O", 0.3229, 0.5537, 0.6786], ["O", 0.0639, 0.4933, 0.9253], ["O", 0.5325, 0.0297, 0.5914], ["O", 0.1564, 0.1145, 0.2697], ["O", 0.5466, 0.2182, 0.9575], ["O", 0.4393, 0.4551, 0.4693], ["O", 0.4713, 0.8607, 0.0242], ["Sc", 0.4944, 0.4281, 0.2956], ["O", 0.4655, 0.7517, 0.8492], ["B", 0.2774, 0.5803, 0.2824], ["B", 0.7931, 0.4632, 0.9285], ["B", 0.5345, 0.5219, 0.497], ["Sc", 0.3555, 0.801, 0.152], ["O", 0.0919, 0.4179, 0.2029], ["O", 0.4431, 0.283, 0.6896], ["O", 0.1109, 0.9166, 0.4184], ["B", 0.9995, 0.8192, 0.9138], ["Sc", 0.0885, 0.2483, 0.1665], ["O", 0.1958, 0.3849, 0.8028], ["B", 0.6313, 0.9734, 0.8618], ["O", 0.4125, 0.8913, 0.4287], ["B", 0.1665, 0.222, 0.5429], ["O", 0.0485, 0.0969, 0.058], ["O", 0.5911, 0.5496, 0.3965], ["O", 0.7279, 0.6058, 0.2182], ["B", 0.7862, 0.0526, 0.4276], ["Sc", 0.5861, 0.2453, 0.7765], ["O", 0.9226, 0.7869, 0.5675], ["B", 0.6883, 0.3225, 0.5439], ["O", 0.3587, 0.5079, 0.2351], ["O", 0.8574, 0.0516, 0.7199], ["Sc", 0.6041, 0.1714, 0.3271], ["O", 0.0473, 0.7763, 0.2172], ["O", 0.262, 0.2457, 0.1359], ["Sc", 0.784, 0.8715, 0.9871], ["O", 0.1538, 0.3175, 0.9893], ["B", 0.9837, 0.5318, 0.0022], ["O", 0.7885, 0.1408, 0.35], ["O", 0.6526, 0.1178, 0.1673], ["O", 0.6065, 0.2659, 0.4828], ["B", 0.445, 0.1859, 0.0026], ["O", 0.5479, 0.4156, 0.84], ["B", 0.9463, 0.3638, 0.3307], ["B", 0.8539, 0.1265, 0.8093], ["O", 0.2607, 0.2667, 0.5243], ["O", 0.4302, 0.8979, 0.707], ["O", 0.5263, 0.481, 0.035], ["Sc", 0.8295, 0.886, 0.6919], ["O", 0.7978, 0.6191, 0.5638], ["O", 0.4327, 0.6653, 0.0352], ["O", 0.2184, 0.8528, 0.0374], ["O", 0.8561, 0.0496, 0.0199], ["Sc", 0.2615, 0.8285, 0.4061]]}, "run_times": ["r²SCAN and HSE06 on the channel's crystal in our DFT code (8 atoms): 8 s on 16 vCPUs (Intel Xeon).", "melt, quench and vibrations of the glass with PET-MAD, 6 runs (120 atoms): 2,357 to 3,299 s each on 4 vCPUs (AMD EPYC).", "r²SCAN relaxation of the glass in our DFT code, 6 runs (120 atoms): 150 to 556 s each on 16 vCPUs (AMD EPYC).", "levels of the glass in our DFT code, once with HSE06 and twice with dielectric-dependent PBE0, 6 runs (120 atoms): 279 to 596 s each on 16 vCPUs (AMD EPYC, Intel Xeon).", "melt and quench of the insulator on the channel with PET-MAD, 10 runs (290 atoms): 1,171 to 2,320 s each on 16 vCPUs (AMD EPYC, Intel Xeon).", "r²SCAN relaxation of the stack in our DFT code, 10 runs (386 atoms): 237 to 563 s each on 16 vCPUs (AMD EPYC, Intel Xeon)."]}